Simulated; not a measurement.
{"material": "amorphous Sc₀.₆Y₀.₄O₁.₅ on 4H-SiC", "family": "amorphous insulators on GaN and silicon carbide", "design": {"channel": "4H-SiC", "host": "Sc", "guest": "Y", "share": 0.4, "nitrogen": 0}, "what": "band alignment of amorphous Sc₀.₆Y₀.₄O₁.₅ on 4H-SiC(0001)", "method": "The line-up is the mean of 10 stacks in r²SCAN, and the insulator's edges are the median of 6 vibrating cells in dielectric-dependent PBE0. All were quenched with the learned potential PET-MAD. The channel's edges are HSE06's, with spin–orbit coupling. The code is our DFT code, but for the channel's lattice and spin–orbit shift and the permittivity, which are VASP's. The interfaces are abrupt, with no interlayer. A stack has a gap if r²SCAN gives it over 0.3 eV at its one k-point. The others are averaged in, and the barriers are unsound if they are the majority. The optical permittivity is from r²SCAN in VASP.", "check_against_measurements": {"summary": "Barriers for holes were compared with 18 photoemission values from three groups, mostly of simple oxides on GaN. A change of insulator within one group's values was 0.63 eV off, against 1.03 eV for predicting no change, but among the metal oxides alone it was hardly better than predicting no change. Barriers for electrons failed the same check (1.6 eV off, no better than no change), and oxynitrides, the interface's own dipole and the other properties are unchecked.", "properties": {"barrier for holes": {"bar": "missed, with an error in a change of 0.63 eV, where 0.5 was allowed and predicting no change gives 1.03", "least_change_taken_as_resolved": "0.65 eV"}}, "failed": {"barrier for electrons": "an error in a change of 1.63 eV, against a bar of 0.50 and 1.60 for predicting no change"}}, "known_limit": "Against 12 measured cases on GaN and SiC, ten of this method's conduction edges were within about 0.8 eV, as often high as low. MgO's was about 3 eV too low, and that of an oxide of Al and Ti 1.5 eV too high. So a change in the barrier for electrons between insulators was no better than predicting none.", "caveats": ["By our own rule, a cell is partly crystallised if its cations' strongest Bragg peak is over half a perfect crystal's. Glassy ones have 0.15 to 0.4 of it, and some lie between.", "The hybrid's gaps of these glasses can miss those of real films by about 2 eV either way. Silica's is 9.9 eV against a measured 8.9 (Afanas'ev and Stesmans, 2000), and MgO's barriers on GaN are 2.3 eV for holes and 0.1 for electrons, against a measured 1.2 and 2.8 (Supardan and colleagues, 2019)."], "percent_of_stacks_with_a_gap": 100.0, "channel_gap_ev": 3.137, "values": {"electron_barrier_ev": 0.366, "hole_barrier_ev": 2.306, "insulator_gap_ev": 5.809, "density_g_cm3": 4.289, "optical_permittivity": 4.027}, "standard_errors_of_sampling": {"electron_barrier_ev": 0.106, "hole_barrier_ev": 0.087, "insulator_gap_ev": 0.061, "density_g_cm3": 0.03, "optical_permittivity": 0.026}, "partly_crystallised_but_counted_with_the_rest": {"stacks": "1 of 10", "cells_of_the_glass": "1 of 6"}, "definitions": "The barrier for holes is the channel's valence edge less the insulator's, and that for electrons is the insulator's conduction edge less the channel's. By our own rule, the glass's valence edge passes over one filled level for every 20 anions, which in oxides usually puts it 0.2 to 0.7 eV under the highest, and with nitrogen can put it further. Its conduction edge passes over up to as many empty levels that are spread over fewer than ten atoms.", "run_times": ["r²SCAN and HSE06 on the channel's crystal in our DFT code (8 atoms): 8 s on 16 vCPUs (Intel Xeon).", "melt, quench and vibrations of the glass with PET-MAD, 6 runs (100 atoms): 2,386 to 2,491 s each on 4 vCPUs (AMD EPYC).", "r²SCAN relaxation of the glass in our DFT code, 6 runs (100 atoms): 140 to 402 s each on 16 vCPUs (AMD EPYC, Intel Xeon).", "levels of the glass in our DFT code, once with HSE06 and twice with dielectric-dependent PBE0, 6 runs (100 atoms): 221 to 456 s each on 16 vCPUs (AMD EPYC, Intel Xeon).", "melt and quench of the insulator on the channel with PET-MAD, 10 runs (280 atoms): 610 to 1,450 s each on 16 vCPUs (AMD EPYC, Intel Xeon).", "r²SCAN relaxation of the stack in our DFT code, 10 runs (376 atoms): 204 to 791 s each on 16 vCPUs (AMD EPYC, Intel Xeon)."]}